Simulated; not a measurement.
{"property": "formation energy and charge levels of a defect in a 2D semiconductor or insulator", "host": "monolayer WS₂ (2H) under 2% biaxial compression", "formula": "WS2", "defect": "B on a site of S", "symbol": "B_S", "series": ["Atoms on a site of S, in monolayer WS₂ under 2% biaxial compression, with what is put in changing", "B_S in monolayer WS₂, with the biaxial strain changing"], "method": "Plane-wave PAW DFT in our DFT code, on a free-standing monolayer that repeats only in its plane, with no symmetry and no vibrations. r²SCAN+rVV10 made 65 rough relaxations in a cell of 48 sites at one k-point, from different sites, remade bonds, random moves and net spins, and from the lowest neutral shapes among 120 relaxations in a learned potential. The search had no starts from the learned potential PET-MAD. In 3,051 other cases its starts gave a neutral form over 0.1 eV (4% of a typical gap) below the other first starts' in 1.0%, and such a form of another defect in 2.4%. That test covered only neutral states. r²SCAN+rVV10 relaxed the lowest few at each charge in the main cell of 108 sites at Γ, and HSE06, which has no dispersion here, relaxed the lowest few of those, and each charge's shape at the next. r²SCAN+rVV10 also tried HSE06's lowest. rev-vdW-DF2 relaxed only r²SCAN+rVV10's lowest, or failing that HSE06's. Each of these three functionals has its own lattice, which is strained and held. Forces were brought under 0.025 eV/Å. The charges from −2 to +2 were tried. The screened hybrid is a single point on HSE06's structure. It is r²SCAN with a share of exact exchange that follows the sheet's calculated screening, from 7% at short range to 100% at long range. Spin–orbit coupling is only in the values that name it, which are single points with any moment along the normal. Each listed charge's lowest state in the main cell was tested by our DFT code's search for lower electronic states. A charged cell is corrected to a lone defect by our own form of the dielectric-slab correction (after Komsa and others, Phys. Rev. X 4, 031044), with r²SCAN+rVV10's static polarisabilities and the far atoms' potentials.", "lab_check_and_known_error": "This kind missed its lab check for levels, sites and ionisation energies, and passed it for the type of doping. The levels were measured by tunnelling in Mo and W dichalcogenides on substrates, while these sheets are free, and are themselves uncertain by 0.1 to 0.35 eV. With spin–orbit shifts added, HSE06's one-electron levels missed 21 measured depths by 0.30 eV on average (14% of the gap, against a mark of 10%), mostly by being shallower, and ordered 87% of clearly different pairs rightly. Its charge transition levels missed 12 by 0.29 eV (15%), the screened hybrid's by 0.27 (14%), and both ordered only 55% rightly. HSE06 had the measured type of doping in 24 of 26 cases, and the site, shape or spin in 10 of 14, some of them measured on thicker crystals, and two hosts' ionisation energies missed by 3% on average. Before doubtful measurements were set aside those were 25 of 29, 10 of 15 and, for three hosts, 6%. No formation energy was checked against a measurement. In r²SCAN+rVV10, and mostly in Mo and W dichalcogenides, a cell about twice as large moved formation energies and levels by 0.02 eV on average (under 1% of the mean energy or gap), though a shallow carrier's can move by 0.2. In that functional VASP repeated 49 formation energies to 0.02 eV on average (0.7% of their mean size), and 99 levels to under 0.01 eV (0.3% of the gap). In 59 cases from across this kind, a search with three times the starts found an HSE06 state that was over 0.1 eV lower (4% of a typical gap) at 10 of 195 charges, by up to 0.85 eV, though at none in a Mo or W dichalcogenide.", "definitions": "A defect counts as named while its guests stay near their sites and no other atom leaves its own by most of a bond. Other defects of the same atoms, such as swaps, weren't searched in full. Charge transition levels are thermodynamic, between the lowest shapes and spins found at each charge, and include the weakly screened energy of charging a sheet in vacuum. Of the band gaps, only the screened hybrid's and G₀W₀'s have that energy too, so a level just beyond another method's edge (a negative depth) can be inside a free sheet's gap. The screened hybrid's depths can be a few tenths of an eV too large, as its gap is mostly wider than G₀W₀'s and lacks spin–orbit coupling. A substrate or a dielectric would narrow the gap, and make donors and acceptors shallower. A carrier spreads over the cell if its mean weight on the outer half of the atoms is over 60% of that on all. A charge that is only such a carrier isn't counted, and a method that doesn't hold a charge has no value for its levels. A defect that is positive at mid-gap acts as a donor, and one that is negative as an acceptor, while a neutral one may still be a deep trap. There two charges are given where a level lies within 0.1 eV, and a neutral defect's spread carrier counts as given up. The screening length is 2π times the in-plane polarisability. One-electron levels are Kohn–Sham eigenvalues above that method's valence band, aligned by the far atoms with no charge correction. They're among the ten bands on either side of the last filled one, less those that spread over the cell. Without spin or spin–orbit coupling each holds two electrons. HSE06's solid reservoirs have r²SCAN+rVV10's cells, which are scaled to its own minimum unless they hold layers, chains or molecules. In a limit that is rich in one of the host's elements, the monolayer sets the other's, and no further compound is considered. A method in which the monolayer is unstable against its elements has no such limits. Heights count from the bent sheet, and nearest atoms are in Å from the defect's middle, with z along the normal. Moments are Hirshfeld's. A small v is a vacancy.", "notes": ["At the charge +2, r²SCAN+rVV10 didn't hold a further hole at the defect.", "In HSE06 the level to the charge -2 lies well inside the conduction band, and isn't listed."], "host_values": {"lattice_constants_Å": {"HSE06": [3.096], "r²SCAN+rVV10": [3.107], "rev-vdW-DF2": [3.11]}, "bonds_in_HSE06_Å": {"W–S": [2.39]}, "band_gap_eV": {"HSE06": 2.55, "screened hybrid": 3.12, "r²SCAN+rVV10": 2.11, "rev-vdW-DF2": 1.87, "r²SCAN+rVV10 with spin–orbit coupling": 1.76}, "valence_band_from_the_vacuum_eV": {"HSE06": -6.03, "screened hybrid": -6.36, "r²SCAN+rVV10": -5.87, "rev-vdW-DF2": -5.84, "r²SCAN+rVV10 with spin–orbit coupling": -5.65}, "static_screening_length_in_r²SCAN+rVV10_Å": 36.9, "formation_energy_eV_per_formula_unit": {"HSE06": -2.7, "r²SCAN+rVV10": -2.5, "rev-vdW-DF2": -2.45}}, "formation_energy_when_neutral_eV": {"from α-B and α-S": {"HSE06": 4.36, "r²SCAN+rVV10": 4.29, "rev-vdW-DF2": 4.14}, "on the two limits": "They are lower bounds, since a guest's own compounds with the host's elements may form first, which can raise them by several eV.", "W-rich, with B from α-B": {"HSE06": 3.01, "r²SCAN+rVV10": 3.04, "rev-vdW-DF2": 2.92}, "S-rich, with B from α-B": {"HSE06": 4.36, "r²SCAN+rVV10": 4.29, "rev-vdW-DF2": 4.14}}, "charge_with_the_Fermi_level_at_mid_gap": {"HSE06": "-1", "screened hybrid": "-1", "r²SCAN+rVV10": "-1", "rev-vdW-DF2": "-1"}, "charges_stable_within_the_gap": {"HSE06": [0, -1], "screened hybrid": [1, 0, -1]}, "charge_transition_levels": [{"transition": "(+1/0)", "from_the_vacuum_eV": {"HSE06": -6.19, "screened hybrid": -6.19, "r²SCAN+rVV10": -6.11, "rev-vdW-DF2": -6.08, "r²SCAN+rVV10 with spin–orbit coupling": -5.99}, "above_the_valence_band_eV": {"HSE06": -0.15, "screened hybrid": 0.16, "r²SCAN+rVV10": -0.24, "rev-vdW-DF2": -0.24, "r²SCAN+rVV10 with spin–orbit coupling": -0.34}, "below_the_conduction_band_eV": {"HSE06": 2.7, "screened hybrid": 2.96, "r²SCAN+rVV10": 2.35, "rev-vdW-DF2": 2.11, "r²SCAN+rVV10 with spin–orbit coupling": 2.1}}, {"transition": "(0/-1)", "from_the_vacuum_eV": {"HSE06": -5.19, "screened hybrid": -5.18, "r²SCAN+rVV10": -5.14, "rev-vdW-DF2": -5.17, "r²SCAN+rVV10 with spin–orbit coupling": -5.09}, "above_the_valence_band_eV": {"HSE06": 0.85, "screened hybrid": 1.18, "r²SCAN+rVV10": 0.73, "rev-vdW-DF2": 0.67, "r²SCAN+rVV10 with spin–orbit coupling": 0.57}, "below_the_conduction_band_eV": {"HSE06": 1.7, "screened hybrid": 1.94, "r²SCAN+rVV10": 1.38, "rev-vdW-DF2": 1.2, "r²SCAN+rVV10 with spin–orbit coupling": 1.2}}], "agreement_of_the_methods": "HSE06, r²SCAN+rVV10 and rev-vdW-DF2 agree on the sign of the formation energy from the elements, and span 0.22 eV, or 5% of the largest. HSE06, screened hybrid, r²SCAN+rVV10 and rev-vdW-DF2 agree on its charge at mid-gap. From the vacuum, the 4 functionals' (+1/0) levels span 0.11 eV, or 4% of HSE06's gap. From the vacuum, the 4 functionals' (0/-1) levels span 0.05 eV, or 2% of HSE06's gap.", "states": [{"charge": 1, "method": "HSE06", "net_spin_μB": 0, "structure": "One B lies 0.60 Å inwards and 0.18 Å sideways from a site of S, with 3 W at 2.04, 2.06 and 2.24 Å.", "Bader_charges_e": ["B -0.39"], "one_electron_levels_in_the_gap_eV": {"HSE06": ["0.48: empty, 58% on W, 31% on S, 11% on B", "2.14: empty, 36% on S, 34% on B, 29% on W", "2.42: empty, 54% on W, 45% on S"], "r²SCAN+rVV10 with spin–orbit coupling": ["0.13 (×2): empty", "1.59 (×2): empty"]}, "charge_correction_eV": 0.8, "nearest_atoms": ["B 0.00 0.00 0.94", "W 0.22 -1.75 -0.09", "W -1.41 1.11 -0.08", "W 1.70 1.04 -0.08", "S 0.15 0.11 -1.64", "S -1.37 -2.56 1.54", "S -2.90 0.13 1.54", "S 3.18 0.09 1.52", "S 1.65 2.76 1.53", "S -1.39 2.81 1.56", "S 1.71 -2.58 1.55", "W -2.96 -1.69 -0.02"]}, {"charge": 0, "method": "HSE06", "net_spin_μB": 1, "structure": "One B lies 0.57 Å inwards and 0.09 Å sideways from a site of S, with 3 W at 2.08 (×2) and 2.17 Å.", "largest_moments_μB": ["W 0.30", "W 0.13", "B 0.10", "W 0.08", "W 0.06"], "Bader_charges_e": ["B -0.38"], "one_electron_levels_in_the_gap_eV": {"HSE06": ["2.22: up, empty, 37% on S, 34% on B, 30% on W", "0.73: down, empty, 57% on W, 29% on S, 14% on B", "2.27: down, empty, 37% on S, 33% on B, 30% on W"], "r²SCAN+rVV10 with spin–orbit coupling": ["0.25: empty", "1.62 (×2): empty"]}, "nearest_atoms": ["B 0.00 0.00 0.95", "W 0.12 -1.78 -0.09", "W -1.49 1.01 -0.09", "W 1.64 0.96 -0.10", "S 0.08 0.05 -1.66", "S -1.44 -2.60 1.53", "S -2.97 0.06 1.53", "S 3.12 0.04 1.52", "S 1.59 2.70 1.52", "S -1.46 2.73 1.54", "S 1.63 -2.61 1.54", "W -3.03 -1.74 -0.04"]}, {"charge": -1, "method": "HSE06", "net_spin_μB": 0, "structure": "One B lies 0.57 Å inwards from a site of S, with 3 W at 2.10 Å.", "Bader_charges_e": ["B -0.37"], "one_electron_levels_in_the_gap_eV": {"HSE06": ["0.25 (×2): filled, 63% on W, 29% on S, 8% on B", "2.44: empty, 42% on S, 33% on W, 25% on B"], "r²SCAN+rVV10 with spin–orbit coupling": ["0.23 (×2): filled"]}, "charge_correction_eV": 0.81, "nearest_atoms": ["B 0.00 0.00 0.95", "W 0.00 -1.81 -0.11", "W 1.57 0.91 -0.11", "W -1.57 0.91 -0.11", "S 0.00 0.00 -1.68", "S -1.52 2.64 1.52", "S 1.53 -2.64 1.52", "S 3.05 0.00 1.52", "S -3.05 0.00 1.52", "S 1.52 2.64 1.52", "S -1.53 -2.64 1.52"]}], "run_times": ["r²SCAN+rVV10 single point in our DFT code (48 atoms): 15 s on 4 vCPUs (AMD EPYC).", "r²SCAN+rVV10 rough relaxations of the search, up to eight in turn, in our DFT code, 15 runs (48 atoms): 68 to 1,286 s each on 4 vCPUs (AMD EPYC 9755).", "relaxations with a learned potential, and not DFT (48 atoms): 5 s on one shared H100.", "r²SCAN+rVV10 single point in our DFT code, 6 runs (108 atoms): 39 to 167 s each on 16 vCPUs (AMD EPYC 9755, Intel Xeon, Intel Xeon Platinum 8259CL).", "r²SCAN+rVV10 relaxation in our DFT code, 8 runs (108 atoms): 72 to 412 s each on 16 vCPUs (AMD EPYC 9755).", "HSE06 single point in our DFT code (108 atoms): 9 s on one H200.", "HSE06 relaxation in our DFT code, 7 runs (108 atoms): 10 to 21 s each on one H100.", "HSE06 search for a lower electronic state in our DFT code, 4 runs (108 atoms): 28 to 40 s each on one H100.", "r²SCAN+rVV10 search for a lower electronic state in our DFT code, 4 runs (108 atoms): 214 to 567 s each on 16 vCPUs (AMD EPYC 9755, Intel Xeon 6975P-C).", "screened hybrid single point in our DFT code (108 atoms): 482 s on 16 vCPUs (AMD EPYC).", "screened hybrid single point with a search for a lower electronic state in our DFT code, 4 runs (108 atoms): 33 to 76 s each on one H100.", "rev-vdW-DF2 single point in our DFT code (108 atoms): 51 s on 16 vCPUs (AMD EPYC 9755).", "rev-vdW-DF2 relaxation with a search for a lower electronic state in our DFT code, 4 runs (108 atoms): 76 to 244 s each on 16 vCPUs (AMD EPYC 9755, Intel Xeon 6975P-C).", "r²SCAN+rVV10 spin–orbit single point in our DFT code (108 atoms): 10 s on one H100.", "r²SCAN+rVV10 spin–orbit single point with a search for a lower electronic state in our DFT code, 4 runs (108 atoms): 15 to 29 s each on one H100."]}